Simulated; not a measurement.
{"formula": "FeSe", "space_group": "P4/nmm", "property": "relaxed structure and ground state", "method": {"name": "rVV10", "program": "VASP 6.6.1", "in_general": "The crystal is relaxed with density functional theory in VASP, a plane-wave PAW code, using rVV10, a nonlocal van der Waals functional, with spin. DFT starts from a learned potential's guess (PET-MAD or PET-OMat) where that lies near the starting structure, and from the starting structure too where the guess goes far. A few collinear magnetic orders are tried wherever a moment survives, and the relaxation keeps the starting symmetry unless such an order lowers it. All this is at 0 K, for perfectly ordered crystals, without zero-point energy, spin–orbit coupling or a Hubbard U. VASP gives the energies, forces and stresses, and our own optimiser moves the atoms and the cell, with the stress corrected for the finite cutoff.", "caveats": ["This functional's exchange is a GGA's, which makes a magnetic insulator's gap far too narrow, or closes it. In our test rev-vdW-DF2 gave NiCl₂ 1.0 eV, where HSE06 gave 4.2.", "The ground state's runs didn't search the filling of the open d or f shell, so a state of lower energy, perhaps with a gap, may have been missed."]}, "notes": ["This functional's exchange is a GGA's, which makes a magnetic insulator's gap far too narrow, or closes it. In our test rev-vdW-DF2 gave NiCl₂ 1.0 eV, where HSE06 gave 4.2."], "values": {"volume_Å3_per_atom": 19.55, "density_g_per_cm3": 5.73, "formation_energy_eV_per_atom": -0.219, "band_gap_eV": 0.0, "magnetic_order": "antiferromagnetic", "net_spin_moment_μB_per_formula_unit": 0.0, "largest_atomic_spin_moment_μB": 1.89}, "structure": {"origin_choice": 2, "cell": {"a": 3.728, "c": 5.627}, "sites": [["Fe", "2a", 0.75, 0.25, 0], ["Se", "2c", 0.25, 0.25, 0.2639]], "relaxed_in": "rVV10", "starting_structure": "a measured one from the Crystallography Open Database", "before_relaxation": {"space_group": "P4/nmm", "origin_choice": 2, "cell": {"a": 3.774, "c": 5.522}, "sites": [["Fe", "2a", 0.75, 0.25, 0], ["Se", "2c", 0.25, 0.25, 0.2653]]}}, "measured": ["Measured at 295 K: a = 3.774 Å and c = 5.522 Å (Greenfield et al., Chemistry of Materials, 2014; COD 4002152). The relaxed volume is 0.6% smaller. In the measured cell, the relaxed fractional coordinates put every atom within 0.01 Å of its measured place."], "notes_on_the_results": {"notes": ["Relaxed FeSe: space group P4/nmm, 4 atoms in the primitive cell, 19.55 Å³ per atom, 5.73 g/cm³", "Neighbours: Fe has 4 Se at 2.38 Å and 4 Fe at 2.64 Å [FeSe₄ tetrahedron, angles 103 to 113°]. Se has 4 Fe at 2.38 Å.", "The strongest bonds, judged by their lengths, form layers, and the shortest contact between those is Se–Se at 3.74 Å.", "DFT ends in this structure both from the starting structure and from a learned potential's guess.", "Formation energy: −0.219 eV per atom, from ferromagnetic bcc Fe (space group Im-3m) and trigonal Se (space group P3_121).", "Magnetism: antiferromagnetic, with no net moment. Spins are opposed in half of the Fe–Fe pairs at 2.64 Å and in all at 3.73 Å. The spins form alternating (110) layers, 2.6 Å apart. The moments within atomic spheres, whose radii are about 0.4 of each atom's shortest bond and so grow with it, are Fe ±1.89 μB.", "This is the lowest state found from 22 collinear starts. On one structure close to the final one, rougher runs with fewer k-points give the states these energies in meV per Fe, by the share of Fe–Fe pairs that are opposed: this order (half at 2.64 Å and none at 5.63 Å), −126; half at 2.64 Å and all at 5.63 Å, −125; all at 2.64 Å and none at 5.63 Å, −100; all at 2.64 Å and all at 5.63 Å, −100; parallel (0.5 μB on Fe), 0. With each relaxed and with the full k-points, this state lies 81 meV per Fe below parallel spins. The list leaves out further states, from −1.4 up.", "This order strains the crystal by up to 0.7%, which is averaged out in the structure above.", "Band gap (rVV10): none, so it is a metal. The density of states at the Fermi level, averaged over about 0.1 eV, is 0.44 per eV per atom."]}, "run_times": {"this_calculation": ["VASP, rVV10 single point, 27 runs (light settings): from 19 s (4 atoms, 294 k-points) to 20 min (8 atoms, 128 k-points, spin-polarised) on 16 vCPUs, summing to 62 min.", "VASP, rVV10 single point, 2 runs (16 atoms, spin-polarised, light settings): 3.4 min (72 k-points) and 4.5 min (96 k-points) on 32 vCPUs (AMD EPYC).", "The learned potential PET-OMat, finite-difference Hessian to precondition DFT's relaxation, 22 runs: from 7 s to 11 s (both of those: 4 atoms) on 4 vCPUs (Intel Xeon), summing to 3.1 min.", "VASP, rVV10 relaxation, 22 runs: from 2.1 min (4 atoms, 256 k-points, spin-polarised, 3 steps) to 22 min (8 atoms, 128 k-points, spin-polarised, 6 steps) on 16 vCPUs, summing to 3.4 h.", "VASP, rVV10 single point with band energies (8 atoms, 800 k-points, bands at 158 k-points, spin-polarised): 10 min on 16 vCPUs (Intel Xeon).", "Together these used 79 vCPU-hours."]}}